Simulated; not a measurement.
{"formula": "Rb2NaInP2", "space_group": "Ibam", "property": "electric field gradients and quadrupole couplings", "method": {"name": "r²SCAN+rVV10", "program": "dft", "known_error": "In our tests on 74 crystals, 83 quadrupole couplings of various elements lay typically 10% from the measured ones, and within 25% four times in five, though small ones can be far off."}, "notes": ["The gradients are for atoms at rest. Vzz is the tensor's principal value of largest size. A coupling is the size of eQVzz/h, for the isotope's tabulated quadrupole moment Q (Stone, IAEA, INDC(NDS)-0833, 2021).", "Spin–orbit coupling is left out, which can move the gradients at and beside In. In our tests it moved some heavy elements' by next to nothing, and Bi's in Bi₂Se₃ by over half.", "The remaining notes are on the crystal's structure and ground state.", "The gap in r²SCAN+rVV10 is typically 20 to 30% too narrow, by our tests."], "values": {"sites": {"Rb": {"Vzz_1e21_V_per_m2": -2.56, "asymmetry": 0.13, "isotope": "87Rb", "quadrupole_coupling_size_MHz": 8.26, "highest_NQR_line_MHz": 4.14}, "Na": {"Vzz_1e21_V_per_m2": 0.98, "asymmetry": 0.21, "isotope": "23Na", "quadrupole_coupling_size_MHz": 2.46, "highest_NQR_line_MHz": 1.24}, "In": {"Vzz_1e21_V_per_m2": -0.72, "asymmetry": 0.01, "Vzz_axis": "along a", "isotope": "115In", "quadrupole_coupling_size_MHz": 13.5, "highest_NQR_line_MHz": 2.24}, "P": {"Vzz_1e21_V_per_m2": -5.78, "asymmetry": 0.01}}}, "structure": {"cell": {"a": 6.707, "b": 15.377, "c": 6.661}, "sites": [["Rb", "8j", 0.2326, 0.1763, 0], ["Na", "4a", 0, 0, 0.25], ["In", "4b", 0.5, 0, 0.25], ["P", "8j", 0.2153, 0.4057, 0]], "relaxed_in": "r²SCAN+rVV10", "starting_structure": "a calculated one, made by putting other elements into a structure from the Materials Project or the Crystallography Open Database and relaxing it with the learned potential PET-OMat"}, "ground_state": {"method": "r²SCAN+rVV10", "program": "dft", "energy_above_hull_meV_per_atom": 0, "magnetic_order": "none"}, "notes_on_the_results": {"notes": ["By Löwdin's projections, In's p orbital along the axis of Vzz holds 0.67 electrons, and the two across it 0.61 each on average. These counts move charge from anions to cations, so they compare only between sites with like neighbours, and to about 0.03 electron. In our tests an imbalance of under 0.2 electron followed the gradient poorly."]}, "run_times": {"this_property": ["r²SCAN+rVV10 single point with electric field gradients (12 atoms, 120 k-points): 21 s on 4 vCPUs (Intel Xeon).", "r²SCAN+rVV10 single point (12 atoms, 120 k-points): 25 s on 4 vCPUs (Intel Xeon).", "Together these used 3.1 vCPU-minutes."]}}